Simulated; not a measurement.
{"formula": "NiCuSi", "space_group": "P2_1/m", "property": "relaxed structure and formation energy", "method": {"name": "r²SCAN", "program": "dft", "known_error": "On alloys and other crystals with few anions or none in our tests, it missed measured formation enthalpies by 0.05 eV per atom and volumes by 1.5% on average. Its competing phases and elements may have used any of our builds. Put on one zero, their energies agreed within 0.13 meV per atom in nine of ten, but about one magnetic run in fifty ended in another state."}, "notes": ["A learned potential took the relaxation's first steps, and DFT finished it. No distortion of lower symmetry was looked for, except any that an order of spins or orbitals brings, so the crystal may be unstable against one.", "The hull is built from a list of measured and predicted phases of these elements, in the same method. Most of those were relaxed by a learned potential and then loosely by DFT, which in a few left the potential's cell as it was.", "In our tests the cohesive energies of 22 transition metals missed by 0.4 eV per atom on average, and a compound carries its elements' errors in proportion.", "The states at the Fermi level are averaged over about 0.1 eV.", "The formation energy is relative to ferromagnetic fcc Ni, fcc Cu and diamond Si.", "Our list of phases has no other structure of this formula, so none was compared."], "values": {"formation_energy_eV_per_atom": -0.226, "energy_above_hull_meV_per_atom": 98, "cohesive_energy_eV_per_atom": 4.63, "band_gap_eV": 0.0, "states_at_fermi_level_per_eV_per_atom": 0.37, "unenhanced_sommerfeld_coefficient_mJ_per_K2_per_mol_of_atoms": 0.87, "density_g_per_cm3": 7.09, "volume_Å3_per_atom": 11.73, "magnetic_order": "none", "dimensions_of_bonding": 3, "is_polar": false, "nearest_neighbours_Å": {"Ni–Si": 2.3, "Cu–Si": 2.34}, "neighbours": {"Ni": "4 Si (2 at 2.30 and 2 at 2.35 Å), 4 Ni (2 at 2.53 and 2 at 2.55 Å) and 4 Cu (2 at 2.55, 1 at 2.60 and 1 at 2.62 Å) [cuboctahedron]", "Cu": "5 Si (1 at 2.34 and 4 at 2.57 Å), 4 Ni (2 at 2.55, 1 at 2.60 and 1 at 2.62 Å) and 2 Cu at 2.62 Å", "Si": "4 Ni (2 at 2.30 and 2 at 2.35 Å) and 5 Cu (1 at 2.34 and 4 at 2.57 Å)"}, "shortest_distances_of_other_pairs_Å": {"Si–Si": 3.17}, "lowest_mixture_of_other_formulas": [{"formula": "Cu4Si", "space_group": "P2_13", "share_of_atoms": 0.417, "formation_energy_eV_per_atom": -0.081, "structure_is_from": "our own calculations"}, {"formula": "NiSi", "space_group": "Pnma", "share_of_atoms": 0.333, "formation_energy_eV_per_atom": -0.475, "structure_is_from": "the Materials Project"}, {"formula": "Ni2Si", "space_group": "Pnma", "share_of_atoms": 0.25, "formation_energy_eV_per_atom": -0.529, "structure_is_from": "the Materials Project"}], "energy_above_that_mixture_meV_per_atom": 98}, "structure": {"cell": {"a": 3.666, "b": 3.521, "c": 5.543, "beta": 100.43}, "sites": [["Ni", "2e", 0.2478, 0.25, 0.0007], ["Cu", "2e", 0.6585, 0.25, 0.6603], ["Si", "2e", 0.8211, 0.25, 0.2707]], "relaxed_in": "r²SCAN", "before_relaxation": {"source": "a calculated one from the Alexandria database", "space_group": "P2_1/m", "cell": {"a": 3.699, "b": 3.556, "c": 5.605, "beta": 100.98}, "sites": [["Ni", "2e", 0.2482, 0.25, 0.0007], ["Cu", "2e", 0.6565, 0.25, 0.6587], ["Si", "2e", 0.8257, 0.25, 0.2719]]}}, "notes_on_the_results": {"notes": ["No lower state came from starting with parallel spins."]}, "run_times": {"relaxation_and_ground_state": ["The learned potential PET-OMat, first guess at the structure, which DFT may not use (6 atoms): 11 s on 4 vCPUs (Intel Xeon).", "r²SCAN single point, 5 runs (6 atoms): from 11 s (120 k-points, spin-polarised) to 21 s (1,260 k-points) on 4 vCPUs (Intel Xeon), summing to 82 s.", "r²SCAN relaxation, 2 runs (6 atoms): 16 s (1,260 k-points, 5 steps) and 18 s (540 k-points, 7 steps) on 16 vCPUs (Intel Xeon).", "r²SCAN single point with band energies (6 atoms, 648 k-points, bands at 827 k-points): 6 s on 16 vCPUs (AMD EPYC).", "Together these used 17 vCPU-minutes."]}}